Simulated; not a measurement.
{"formula": "Zr3Cr2Ga6", "space_group": "Pmmn", "property": "relaxed structure and formation energy", "method": {"name": "r²SCAN", "program": "dft", "known_error": "On magnetic metals in our tests, it missed measured formation enthalpies by 0.08 eV per atom and volumes by 2% on average. Its competing phases and elements may have used one too. Put on one zero, their energies agreed within 0.13 meV per atom in nine of ten, but about one magnetic run in fifty ended in another state."}, "notes": ["A learned potential took the relaxation's first steps, and DFT finished it. No distortion of lower symmetry was looked for, except any that an order of spins or orbitals brings, so the crystal may be unstable against one.", "The hull is built from a list of measured and predicted phases of these elements, in the same method. Most of those were relaxed by a learned potential and then loosely by DFT, which in a few left the potential's cell as it was.", "In our tests the cohesive energies of 22 transition metals missed by 0.4 eV per atom on average, and a compound carries its elements' errors in proportion.", "The states at the Fermi level are averaged over about 0.1 eV.", "A label such as Zr1 counts that element's sites, in the structure's order.", "Our list of phases has no other structure of this formula, so none was compared.", "r²SCAN puts the magnetic metals Cr, Fe and Co too low in energy beside many of their compounds, so one that has been made can seem unstable, most of all where that element is among its competing phases. In our tests, the formation energies of CoSb, Co₂P, Zr₂Co, HfCo₂, FeGe, FeSi and Cr₃Si lay about 0.1 to 0.2 eV per atom above measured ones, but those of Pt's alloys with Cr or Fe (CrPt₃, FePt, FePt₃ and Fe₃Pt) lay about as far below.", "r²SCAN can give a metal moments that are too large, or that the real one lacks, and can choose the wrong order."], "structure": {"origin_choice": 2, "cell": {"a": 5.439, "b": 8.832, "c": 7.841}, "sites": [["Zr", "2a", 0.25, 0.25, 0.2369], ["Zr", "4e", 0.25, 0.5313, 0.6397], ["Cr", "4c", 0, 0, 0], ["Ga", "2a", 0.25, 0.25, 0.8739], ["Ga", "2b", 0.25, 0.75, 0.9165], ["Ga", "4e", 0.25, 0.5588, 0.2716], ["Ga", "4f", 0.0086, 0.25, 0.5538]], "relaxed_in": "r²SCAN", "before_relaxation": {"source": "a calculated one from the Materials Project", "space_group": "Pmmn", "origin_choice": 2, "cell": {"a": 5.359, "b": 8.812, "c": 7.795}, "sites": [["Zr", "2a", 0.25, 0.25, 0.2153], ["Zr", "4e", 0.25, 0.529, 0.6537], ["Cr", "4c", 0, 0, 0], ["Ga", "2a", 0.25, 0.25, 0.866], ["Ga", "2b", 0.25, 0.75, 0.9381], ["Ga", "4e", 0.25, 0.5636, 0.2642], ["Ga", "4f", 0.0105, 0.25, 0.541]]}}, "values": {"formation_energy_eV_per_atom": -0.498, "energy_above_hull_meV_per_atom": 27, "cohesive_energy_eV_per_atom": 4.23, "band_gap_eV": 0.0, "states_at_fermi_level_per_eV_per_atom": 0.51, "unenhanced_sommerfeld_coefficient_mJ_per_K2_per_mol_of_atoms": 1.19, "density_g_per_cm3": 7.02, "volume_Å3_per_atom": 17.12, "magnetic_order": "antiferromagnetic", "kind_of_order_is_decided_in_this_method": true, "net_moment_μB_per_formula_unit": 0.0, "dimensions_of_bonding": 3, "is_polar": false, "nearest_neighbours_Å": {"Cr–Ga": 2.58, "Ga–Ga": 2.59, "Zr–Ga": 2.74}, "neighbours": {"Zr1": "7 Ga at 2.74 to 2.97 Å, 4 Cr at 3.19 Å and 4 Zr at 3.47 Å", "Zr2": "9 Ga at 2.83 to 3.09 Å, 2 Cr at 3.15 Å and 4 Zr (2 at 3.47 and 2 at 3.54 Å)", "Cr": "6 Ga (2 at 2.58, 2 at 2.67 and 2 at 2.78 Å), 2 Cr at 2.72 Å and 4 Zr (2 at 3.15 and 2 at 3.19 Å) [distorted icosahedron]", "Ga1": "4 Cr at 2.78 Å, 4 Ga (2 at 2.83 and 2 at 3.18 Å) and 3 Zr (1 at 2.85 and 2 at 3.09 Å)", "Ga2": "4 Cr at 2.67 Å, 4 Zr (2 at 2.90 and 2 at 2.97 Å) and 4 Ga (2 at 3.18 and 2 at 3.26 Å) [distorted icosahedron]", "Ga3": "2 Cr at 2.58 Å, 3 Ga (2 at 2.59 and 1 at 3.26 Å) and 4 Zr (1 at 2.74, 1 at 2.90 and 2 at 2.92 Å)", "Ga4": "5 Ga at 2.59 to 2.83 Å and 5 Zr (1 at 2.81, 2 at 2.83 and 2 at 2.89 Å)"}, "lowest_mixture_of_other_formulas": [{"formula": "ZrGa2", "space_group": "Imma", "share_of_atoms": 0.818, "formation_energy_eV_per_atom": -0.642, "structure_is_from": "our own calculations"}, {"formula": "Cr", "share_of_atoms": 0.182}], "energy_above_that_mixture_meV_per_atom": 27}, "notes_on_the_results": {"notes": ["The formation energy is relative to ω-Zr (lower in r²SCAN than its usual form), antiferromagnetic bcc Cr and α-Ga.", "The ZrGa₂ in the mixture lies 26 meV per atom below a measured form, which is in space group Cmmm (COD 1522709)."]}, "run_times": {"relaxation_and_ground_state": ["The learned potential PET-OMat, first guess at the structure, which DFT may not use (22 atoms): 11 s on 4 vCPUs (AMD EPYC).", "r²SCAN single point (22 atoms, 24 k-points, spin-polarised): 25 s on 4 vCPUs (AMD EPYC).", "r²SCAN single point, 24 runs (spin-polarised): from 14 s (22 atoms, 120 k-points, light settings) to 73 s (44 atoms, 64 k-points, light settings) on 16 vCPUs (AMD EPYC), summing to 18 min.", "r²SCAN relaxation, 3 runs (spin-polarised, 6 steps): from 52 s (22 atoms, 120 k-points) to 84 s (44 atoms, 60 k-points) on 16 vCPUs (AMD EPYC), summing to 3.1 min.", "r²SCAN single point with band energies (22 atoms, 240 k-points, bands at 201 k-points, spin-polarised): 1.9 min on 16 vCPUs (AMD EPYC).", "Together these used 6.2 vCPU-hours."]}}